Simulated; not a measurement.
{"formula": "Ba2InAlO5", "space_group": "P6_3/mmc", "property": "band gap under pressure", "method": {"name": "r²SCAN, from cells of slightly less and more volume with the shape and atoms relaxed, at 0 K", "program": "dft", "known_error": "In our tests of r²SCAN on nine mostly stiff crystals without moments, the gap's dE/d ln V was on average 1.0 eV from the measured one and its dE/dP 7 meV per GPa, though a soft crystal's error per GPa can be many times that."}, "notes": ["The remaining notes are on the crystal's structure and ground state.", "A real form can lie above another if it is made at high pressure or temperature. DFT can also misrank two forms, as r²SCAN puts rutile above anatase, and hcp Co above bcc.", "The gap of an oxide of Zn, Cd, In or tetravalent Sn in r²SCAN is often half the real one."], "caution": "Some of these results are doubtful; see the notes after them.", "values": {"gap_slope_with_pressure_meV_per_GPa": -4.5, "gap_slope_with_log_volume_eV": 0.49, "least_direct_gap_slope_with_log_volume_eV": 0.49, "hydrostatic_bulk_modulus_GPa": 108}, "structure": {"cell": {"a": 5.86, "c": 19.765}, "sites": [["Ba", "2a", 0, 0, 0], ["Ba", "2c", "1/3", "2/3", 0.25], ["Ba", "4f", "1/3", "2/3", 0.6057], ["In", "4f", "1/3", "2/3", 0.0667], ["Al", "4e", 0, 0, 0.1631], ["O", "2b", 0, 0, 0.25], ["O", "6g", 0.5, 0, 0], ["O", "12k", 0.1633, 0.3266, 0.1338]], "relaxed_in": "r²SCAN", "starting_structure": "a measured one from the Crystallography Open Database"}, "ground_state": {"method": "r²SCAN", "program": "dft", "energy_above_hull_meV_per_atom": 18, "band_gap_eV": 2.48, "magnetic_order": "none"}, "notes_on_the_results": {"notes": ["With 2% less and more volume (steps of 0.02 in ln V), and the shape and atoms relaxed, the pressure changes by +2.25 and −2.05 GPa, which is a bulk modulus of 108 GPa. Each 1% of volume changes a by 0.35% and c by 0.29%.", "The r²SCAN gap changes by −13 meV when squeezed and by +6 meV when stretched, so dE/d ln V is 0.49 eV and dE/dP is −4.5 meV per GPa. The two sides differ, so that slope is rough.", "The gap stays direct, so the least direct gap has nearly the same slope.", "Its elastic constants didn't settle whether the structure is mechanically stable, and these results are for it with its symmetry kept.", "A slope of under 1 eV in the volume is within the method's error, so even its sign is unsure.", "The remaining notes are on the crystal's structure and ground state.", "The crystal lies 18 meV per atom above another structure of this formula, one built by analogy with a form of Ba₂InGaO₅, in space group Imma."]}, "run_times": {"this_property": ["r²SCAN relaxation in a fixed cell, 5 runs (36 atoms, 98 k-points): from 17 s (1 step) to 44 s (5 steps) on 16 vCPUs (AMD EPYC), summing to 2.4 min.", "r²SCAN single point with band energies, 3 runs (36 atoms, 32 k-points, bands at 20 k-points): 13 to 16 s each on 16 vCPUs (AMD EPYC), summing to 44 s.", "Together these used 49 vCPU-minutes."]}}